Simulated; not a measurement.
{"material": "amorphous Fe₈₂.₆B₁₃.₃Si₃.₁Cu₁", "nominal_atomic_percent": {"B": 13.3, "Cu": 1.0, "Fe": 82.6, "Si": 3.1}, "how_its_cells_were_made": "The learned potential PET-OMat-S 1.0 cooled 4 melts of about 98 atoms (starting temperature 2400 to 2800 K) at 66 to 76 K/ps, with its pressure corrected to DFT's, to 45% of their starting temperature, and then to 300 K in a few ps. VASP, in r²SCAN at one k-point, with collinear spin from a ferromagnetic start, then relaxed each glass's atoms and volume at 0 K. So fast a quench leaves more disorder than a real glass has, and the composition may really crystallise or unmix.", "cell": "Number 4 of 4. One cell's values scatter about the glass's.", "atoms_in_the_cell": {"B": 13, "Cu": 1, "Fe": 81, "Si": 3}, "structure": {"method": "A learned potential's quench, relaxed in r²SCAN by VASP.", "cubic_cell_side_angstrom": 10.28, "positions_angstrom": {"B": [[9.91, 9.0, 5.87], [3.59, 1.15, 8.26], [9.13, 3.1, 0.98], [7.67, 8.63, 1.04], [8.14, 4.14, 8.85], [8.92, 3.19, 3.65], [6.39, 0.83, 5.17], [1.32, 10.21, 10.13], [4.76, 8.07, 6.66], [9.13, 5.91, 5.58], [2.53, 7.39, 9.44], [2.75, 9.93, 0.92], [6.03, 4.28, 1.44]], "Cu": [[9.53, 9.53, 0.15]], "Fe": [[5.04, 6.63, 4.99], [3.39, 5.53, 9.15], [7.94, 9.47, 5.65], [7.3, 3.01, 2.37], [1.47, 9.42, 6.47], [6.7, 3.51, 7.53], [2.92, 7.35, 7.36], [5.46, 1.34, 9.24], [2.43, 4.84, 6.93], [5.25, 1.68, 6.81], [2.81, 2.05, 6.6], [0.66, 6.44, 2.75], [5.75, 4.51, 9.58], [3.22, 9.5, 9.16], [2.49, 3.23, 4.65], [5.02, 5.6, 7.33], [1.1, 0.32, 1.97], [1.71, 5.69, 0.64], [7.2, 0.49, 1.11], [5.03, 7.47, 8.78], [5.75, 8.27, 2.47], [8.26, 1.35, 4.32], [1.48, 8.47, 3.69], [4.67, 3.64, 3.16], [7.49, 6.0, 8.56], [7.65, 1.36, 6.72], [6.52, 6.96, 0.41], [9.85, 4.41, 9.88], [3.29, 8.3, 5.12], [9.4, 9.94, 7.72], [4.32, 1.45, 4.67], [5.54, 9.22, 4.92], [0.53, 2.32, 3.74], [6.17, 5.6, 3.03], [0.93, 6.18, 8.61], [7.86, 8.35, 8.96], [7.77, 0.64, 9.06], [6.09, 9.66, 7.59], [7.81, 9.4, 3.1], [2.8, 5.77, 4.77], [6.69, 7.53, 6.8], [4.64, 0.25, 1.08], [3.55, 9.55, 2.93], [9.51, 6.9, 0.16], [4.56, 3.93, 5.73], [9.52, 7.63, 4.38], [6.55, 2.96, 4.76], [1.5, 8.23, 0.84], [9.2, 1.43, 2.13], [8.84, 3.4, 5.71], [1.54, 3.58, 8.91], [5.99, 9.25, 10.07], [4.52, 5.62, 1.15], [5.18, 2.52, 1.0], [10.08, 1.54, 10.07], [1.09, 2.91, 1.2], [10.04, 10.09, 4.04], [9.31, 2.53, 8.07], [4.05, 3.27, 8.37], [0.93, 6.91, 5.96], [0.9, 8.59, 8.69], [1.37, 1.0, 8.19], [9.55, 4.97, 7.39], [7.04, 5.28, 5.9], [9.11, 7.42, 7.07], [3.74, 9.98, 6.8], [7.55, 2.7, 10.13], [2.09, 0.53, 4.55], [3.91, 8.0, 0.71], [5.88, 0.94, 3.04], [2.26, 4.48, 2.67], [7.87, 4.95, 0.85], [3.31, 6.93, 2.77], [8.17, 6.97, 2.24], [3.09, 1.83, 2.48], [10.13, 1.08, 6.02], [7.24, 7.35, 4.5], [8.36, 5.15, 3.83], [0.44, 4.79, 4.71], [9.91, 4.42, 2.24], [2.76, 1.52, 10.16]], "Si": [[9.9, 8.59, 2.21], [3.21, 3.75, 0.48], [0.77, 3.2, 6.56]]}}, "density": {"method": "The volume that VASP's r²SCAN gave after the learned potential's quench.", "known_error": "Against 31 measured amorphous metals it was 3% high on average, and its root-mean-square error in a change was 9%.", "g_per_cm3": 7.35}}